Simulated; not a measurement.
{"formula": "La2Mg2Co", "space_group": "P4/mmm", "property": "a calculation that gave no result", "of": {"calculation": "the spins' linear response", "settings": {"transition": "Curie", "functional": "r2SCAN"}}, "method": {"name": "the spins' linear response, for the crystal as relaxed in r²SCAN", "program": "dft"}, "notes": ["The remaining notes are on the crystal's structure and ground state.", "r²SCAN puts the magnetic metals Cr, Fe and Co too low in energy beside many of their compounds, so one that has been made can seem unstable, most of all where that element is among its competing phases."], "caution": "The crystal's structure or ground state is in some doubt; see the notes after the results.", "structure": {"cell": {"a": 5.191, "c": 5.22}, "sites": [["La", "2e", 0, 0.5, 0.5], ["Mg", "1a", 0, 0, 0], ["Mg", "1c", 0.5, 0.5, 0], ["Co", "1b", 0, 0, 0.5]], "relaxed_in": "r²SCAN", "starting_structure": "a calculated one from the Alexandria database"}, "ground_state": {"method": "r²SCAN", "program": "dft", "energy_above_hull_meV_per_atom": 89, "magnetic_order": "ferromagnetic", "kind_of_order_is_decided_in_this_method": false}, "notes_on_the_results": {"notes": ["The calculation in r²SCAN gave no ordering temperature. On the response's finer mesh some of its spins lose over half of their moment, which makes it another magnetic state, so there are no values.", "The remaining notes are on the crystal's structure and ground state.", "The magnetic order is undecided, since the lowest states are too close to rank with confidence. DFT often gives a metal weak moments that the real one lacks, so this one's may not be real."]}, "run_times": {"this_calculation": ["r²SCAN single point (5 atoms, 96 k-points, spin-polarised, light settings): 8 s on 4 vCPUs (AMD EPYC).", "r²SCAN single point with exchange couplings (5 atoms, 686 k-points, spin-polarised): 4.2 min on 16 vCPUs (AMD EPYC).", "Together these used 68 vCPU-minutes."]}}